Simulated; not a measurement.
{"formula": "C18H16ClN2OP", "space_group": "P-1", "property": "refractive index and optical absorption", "method": {"name": "r²SCAN+rVV10 by independent particles, moved to HSE06's gap, without excitons, local fields, phonons or spin–orbit coupling", "program": "dft", "known_error": "In our tests on three crystals of molecules or rare-gas atoms the refractive index was 6 to 9% too high, partly because their relaxed cells are denser than the measured ones."}, "notes": ["Local fields, which are strong in a molecule or a molecular ion, would lower the index most along its bonds, and can halve the birefringence, though they hardly changed a carbonate's.", "The onsets rest on HSE06's gap, which is too narrow in such crystals, and leave out excitons, which lower a real edge and so take back much of that error, or reverse it. In our two tests, that gap lay 0.3 and 0.4 eV above the measured edge of absorption.", "Coordinates of k are in the reciprocal axes of the conventional cell.", "The remaining notes are on the crystal's structure and ground state.", "In a crystal of molecules, the gap in r²SCAN+rVV10 was typically 35 to 45% narrower than by G₀W₀ in our tests."], "structure": {"cell": {"a": 8.351, "b": 8.977, "c": 12.208, "alpha": 105.65, "beta": 101, "gamma": 107.52}, "sites": [["C", "2i", 0.0261, 0.1636, 0.2033], ["C", "2i", 0.0112, 0.2042, 0.015], ["C", "2i", 0.0707, 0.8314, 0.9009], ["C", "2i", 0.1503, 0.2431, 0.7328], ["C", "2i", 0.2045, 0.1941, 0.2241], ["C", "2i", 0.1892, 0.2341, 0.0348], ["C", "2i", 0.1879, 0.1669, 0.631], ["C", "2i", 0.224, 0.6917, 0.3522], ["C", "2i", 0.2268, 0.6162, 0.2371], ["C", "2i", 0.2392, 0.4129, 0.7952], ["C", "2i", 0.2867, 0.2299, 0.1398], ["C", "2i", 0.3028, 0.8626, 0.4053], ["C", "2i", 0.3149, 0.7144, 0.182], ["C", "2i", 0.3127, 0.2602, 0.5899], ["C", "2i", 0.3662, 0.5067, 0.7554], ["C", "2i", 0.3982, 0.888, 0.2442], ["C", "2i", 0.4017, 0.4299, 0.652], ["C", "2i", 0.4161, 0.8361, 0.748], ["H", "2i", 0.065, 0.7927, 0.0663], ["H", "2i", 0.037, 0.8646, 0.7309], ["H", "2i", 0.0513, 0.1701, 0.7635], ["H", "2i", 0.1197, 0.0338, 0.5835], ["H", "2i", 0.2098, 0.8547, 0.9182], ["H", "2i", 0.1623, 0.4827, 0.193], ["H", "2i", 0.2117, 0.474, 0.875], ["H", "2i", 0.2776, 0.1866, 0.3047], ["H", "2i", 0.2539, 0.2587, 0.9691], ["H", "2i", 0.3009, 0.9238, 0.4945], ["H", "2i", 0.3246, 0.662, 0.0936], ["H", "2i", 0.2727, 0.7966, 0.7278], ["H", "2i", 0.3439, 0.2001, 0.5114], ["H", "2i", 0.4431, 0.7974, 0.6629], ["H", "2i", 0.4979, 0.4987, 0.3787], ["H", "2i", 0.4975, 0.93, 0.1103], ["P", "2i", 0.483, 0.7252, 0.8416], ["O", "2i", 0.4459, 0.7723, 0.9586], ["N", "2i", 0.387, 0.96, 0.3525], ["N", "2i", 0.4936, 0.9868, 0.1937], ["Cl", "2i", 0.1245, 0.5729, 0.429]], "relaxed_in": "r²SCAN+rVV10", "starting_structure": "a measured one from the Crystallography Open Database"}, "values": {"refractive_index_at_long_wavelengths": 1.79, "electronic_permittivity": 3.19, "refractive_index_at_589_nm": 1.84, "refractive_index_at_589_nm_by_polarisation": {"at 35° from a": 1.67, "at 55° from c": 1.82, "at 41° from c": 2.01}, "birefringence_at_long_wavelengths": 0.302, "birefringence_at_589_nm": 0.343, "abbe_number": 20, "onset_of_direct_absorption_at_1_per_μm_eV": 3.72, "onset_above_band_gap_eV": 0.01, "onset_of_direct_absorption_at_10_per_μm_eV": 4.1, "direct_absorption_at_589_nm_per_μm": 0, "efficiency_of_an_ideal_solar_cell_0.5_μm_thick_by_direct_absorption_percent": 0.5}, "ground_state": {"method": "r²SCAN+rVV10", "program": "dft", "energy_above_hull_meV_per_atom": 225, "magnetic_order": "none"}, "notes_on_the_results": {"notes": ["Every transition is moved up by 0.80 eV, which makes the least direct gap 3.72 eV, as in HSE06. That is also its band gap, to within 0.02 eV.", "The transition across r²SCAN+rVV10's least direct gap, at a point near k = (0.2, −0.2, 0.36), is weak: its Kane energy 2|p|²/m is 0.08 eV, as a mean over polarisations. The first transition at that point whose mean Kane energy is 1 eV or more lies 1.33 eV higher.", "The polarisations' onsets lie close together: their spread, from where one reaches 1 per μm to where all do, is 0.08 eV.", "Up to 11 eV, the mean ε₂, smoothed by 0.1 eV, has peaks of 1.1 at 4.2 eV, 3.3 at 5.2 eV and 4.8 at 6.1 eV.", "The remaining notes are on the crystal's structure and ground state.", "Its volume ends 7% smaller than in the measured structure from which it began. The calculation leaves out thermal and zero-point expansion."]}, "run_times": {"this_property": ["HSE06 single point with band energies (78 atoms, 12 k-points, bands at 8 k-points): 69 s on 32 vCPUs (Intel Xeon).", "r²SCAN+rVV10 single point with independent-particle optics (78 atoms, 36 k-points, 308 bands, k·p interpolation between the k-points): 2.3 min on 16 vCPUs (Intel Xeon).", "r²SCAN+rVV10 single point with independent-particle optics (78 atoms, 36 k-points, 1 k-point for the optics, 110 empty bands): 83 s on 16 vCPUs (Intel Xeon).", "Together these used 95 vCPU-minutes."]}}